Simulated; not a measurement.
{"film": "amorphous InGaZnO₄", "defect": "an oxygen vacancy", "method": "Plane-wave PAW DFT in VASP 6.6.1, with the potentials In_d, Ga_d_GW, Zn, O and H, at 450 eV, in a periodic amorphous cell of about 72 metal atoms, made self-consistent at the one k-point (¼, ¼, ¼). Each run begins with a rough one in PBEsol, which in a charged cell gives a BRMIX warning, as it starts from neutral atoms. Every run is a single point at a structure that r²SCAN relaxed in our DFT code, in a cell that a learned potential had quenched. A defect's structure is a minimum from a search about one site. It needn't be the lowest there, nor its charge the stable one. The cell has one defect for about 100 O, and a uniform background cancels any charge. Its O are matched to the perfect film's by the least movement, which also names any vacant site, and a distance from the defect is from the nearest of that site and its H. r²SCAN and LAK are meta-GGAs, and HSE06 is a screened hybrid. A hyperfine coupling, as ESR or ENDOR sees it, is between the cell's one unpaired electron and a nucleus, with the atoms at rest, scalar relativity and no spin–orbit coupling. It has an isotropic (Fermi contact) part and a dipolar one, and its principal values include both. The core's polarisation is included for O, and left out for the metals. The nuclear g-factors are 5.586 for ¹H, −0.758 for ¹⁷O, 1.231 for ¹¹⁵In, 1.344 for ⁶⁹Ga and 0.350 for ⁶⁷Zn, from PySCF's table. An atom's spin is that within its own sphere, so the atoms' spins add up to less than one, and H's small sphere holds only about 37% of a neutral H atom's. The spread is the share of the atoms over which the spin lies, by the participation ratio of their spins' sizes. The pattern's standard deviation is that in field of all the ESR lines together, resolved splittings included, from the couplings of all the cell's In, Ga and H, taken as those isotopes, over all directions, at a g of 2 and in a much greater field. It isn't one line's width, and where one nucleus gives most of it, ESR may see separate lines. In, Ga and Zn count as bonded to O within 2.65, 2.35 and 2.5 Å, and to H within 2.45, 2.2 and 2.25, and H to O within 1.3.", "film's_making": "The film is modelled by 8 cubic, periodic and stoichiometric cells of 168 atoms, with no surface and no hydrogen of their own. A learned potential cooled each from a melt, at 10 K/ps from 1,900 to 700 K, at no pressure. r²SCAN relaxed the cells to zero pressure, though a cube keeps a shear stress of about 1 GPa, and aged them: it put a vacancy (neutral, and +2) or a proton at each O, or a hydride beside each metal atom, relaxed, undid that and relaxed again, and kept any form that was over 0.04 eV lower with no O–O or metal–metal bond. A wider search can still find lower ones. A sputtered or ALD film isn't made so, and its structure may differ.", "known_errors": "Such a form is almost never the stable one, and many sites have none. Of about 2,100, 99% lay over the mean of the two neighbouring charges in HSE06, and a neutral H atom by 1.7 to 3.2 eV. In eight small radicals in r²SCAN, each element's largest principal values were on average within 3% of those of PySCF with all electrons. In another, whose spin lies in a p orbital of O, r²SCAN's isotropic part there was 50% too large, and HSE06's 4%. At a Zn with spin in its d shell, the core's term that is left out can exceed the isotropic coupling. In six defects' cells in r²SCAN, four k-points moved the largest isotropic coupling by at most 3%, though in three the gap closed, so a larger cell, which wasn't tried, might not hold the electron so. LAK's and HSE06's values are at r²SCAN's structure, and would differ at their own. No second code has repeated a film.", "lab_check": "Against the largest principal values at ten nuclei, of interstitial Zn in ZnSe, H in CaF₂, muonium in MgO and the radicals ZnH, GaO and InO, HSE06's median miss was 5%, with eight within 30%, which passes our bars of 15% and three quarters. r²SCAN's was 5%, and LAK's 6%. But the only Ga and In among them, in GaO and InO, were 46 and 68% too small in HSE06, 30 and 44% in r²SCAN, and 10 and 12% in LAK. We found no measured coupling of a vacancy, or in a film.", "series": "Hyperfine couplings: oxygen vacancies in amorphous InGaZnO₄", "cell": {"name": "cell 3, site 110", "atoms_with_no_defect": "In24 Ga24 Zn24 O96", "side_Å": 12.92, "film's_density_g/cm³": 5.84}, "charge": "+1", "metals_about_the_vacant_site_in_the_perfect_film": "In2Zn", "atoms_within_4_Å_of_the_defect_or_described_below,_by_their_numbers_in_this_cell,_xyz_in_Å": "the vacant site: 0.00 0.00 0.00; In 4: -0.82 -1.33 -1.08; In 6: -0.94 -0.40 1.93; O 166: -0.49 1.79 -1.57; Zn 62: 1.32 1.91 -1.04; O 142: -1.24 -2.37 0.90; O 103: 1.24 2.70 0.63; O 77: -0.10 -0.74 -3.07; O 105: -0.20 1.42 2.84; O 87: 2.33 0.02 2.28; Ga 47: -0.27 2.90 1.70; O 120: -1.92 2.62 0.91; O 157: -2.92 0.11 2.00; O 84: -0.09 -3.25 -1.43; Ga 37: -1.79 2.98 -0.89; O 154: -2.50 -1.72 -2.26; O 127: 2.77 1.48 -2.13; O 117: 2.38 -2.98 -0.31; O 148: -0.22 -1.44 3.56; In 10: -0.89 1.33 -3.53; In 18: 0.46 -3.84 0.52; Ga 41: -2.93 -3.33 0.83; In 3: -1.38 -2.26 -3.98", "electrons": "one more than O²⁻, OH⁻, H⁻ and H₂ need", "spin's_spread": {"r²SCAN": 0.039, "LAK": 0.039, "HSE06": 0.034}, "atom_with_the_most_spin_in_its_sphere": {"r²SCAN": "In 4", "LAK": "In 4", "HSE06": "In 4"}, "nuclei,_which_are_any_H_and_the_atoms_with_the_most_spin_or_contact_density": [{"nucleus": "¹¹⁵In of atom 4", "neighbours": "O at 2.09, 2.09, 2.21 and 2.27 Å; nearest metal In at 3.10 Å", "from_the_defect_Å": 1.9, "in_the_perfect_film": "O at 2.03, 2.05, 2.08, 2.20 and 2.24 Å; nearest metal In at 3.07 Å", "moved_from_there_Å": 0.14, "spin_in_s,_p_and_d": {"r²SCAN": "0.116 0.072 0.002", "LAK": "0.124 0.078 -0.001", "HSE06": "0.132 0.071 0.004"}, "isotropic_coupling_MHz": {"r²SCAN": 3571, "LAK": 3534, "HSE06": 3733}, "principal_values_MHz": {"r²SCAN": [3495, 3502, 3717], "LAK": [3452, 3462, 3688], "HSE06": [3651, 3660, 3887]}}, {"nucleus": "¹⁷O of atom 142", "neighbours_(and_how_many_O_each_metal_has)": "Ga at 1.94 Å (4 O), In at 2.25 Å (4 O), In at 2.27 Å (4 O), In at 2.27 Å (6 O)", "from_the_defect_Å": 2.82, "in_the_perfect_film": "Ga at 1.90 Å (4 O), In at 2.24 Å (5 O), In at 2.25 Å (6 O), In at 2.37 Å (5 O)", "moved_from_there_Å": 0.06, "spin_in_s,_p_and_d": {"r²SCAN": "0.014 0.121 0.000", "LAK": "0.014 0.123 0.000", "HSE06": "0.016 0.123 0.000"}, "isotropic_coupling_MHz": {"r²SCAN": -128, "LAK": -130, "HSE06": -134}, "principal_values_MHz": {"r²SCAN": [-104, -105, -175], "LAK": [-108, -109, -174], "HSE06": [-109, -110, -184]}}, {"nucleus": "¹¹⁵In of atom 6", "neighbours": "O at 2.05, 2.06, 2.16 and 2.25 Å; nearest metal In at 3.15 Å", "from_the_defect_Å": 2.19, "in_the_perfect_film": "O at 2.07, 2.07, 2.08, 2.19 and 2.37 Å; nearest metal In at 3.21 Å", "moved_from_there_Å": 0.16, "spin_in_s,_p_and_d": {"r²SCAN": "0.033 0.035 0.006", "LAK": "0.033 0.037 0.006", "HSE06": "0.037 0.035 0.006"}, "isotropic_coupling_MHz": {"r²SCAN": 963, "LAK": 885, "HSE06": 1018}, "principal_values_MHz": {"r²SCAN": [922, 923, 1044], "LAK": [840, 843, 971], "HSE06": [974, 977, 1103]}}, {"nucleus": "¹⁷O of atom 77", "neighbours_(and_how_many_O_each_metal_has)": "Zn at 1.95 Å (4 O), In at 2.18 Å (5 O), In at 2.21 Å (4 O), In at 2.26 Å (5 O)", "from_the_defect_Å": 3.16, "in_the_perfect_film": "Zn at 1.94 Å (4 O), In at 2.20 Å (5 O), In at 2.20 Å (5 O), In at 2.25 Å (5 O)", "moved_from_there_Å": 0.02, "spin_in_s,_p_and_d": {"r²SCAN": "0.004 0.036 0.000", "LAK": "0.004 0.039 0.000", "HSE06": "0.004 0.036 0.000"}, "isotropic_coupling_MHz": {"r²SCAN": -35.9, "LAK": -36.5, "HSE06": -35.9}, "principal_values_MHz": {"r²SCAN": [-28.7, -28.9, -50.1], "LAK": [-29.4, -29.6, -50.5], "HSE06": [-28.7, -28.9, -50.0]}}, {"nucleus": "⁶⁹Ga of atom 41", "neighbours": "O at 1.83, 1.84, 1.89 and 1.94 Å; nearest metal Ga at 2.95 Å", "from_the_defect_Å": 4.51, "in_the_perfect_film": "O at 1.84, 1.84, 1.90 and 1.90 Å; nearest metal Ga at 2.95 Å", "moved_from_there_Å": 0.05, "spin_in_s,_p_and_d": {"r²SCAN": "0.003 0.005 0.002", "LAK": "0.002 0.004 0.002", "HSE06": "0.003 0.005 0.002"}, "isotropic_coupling_MHz": {"r²SCAN": 49.0, "LAK": 43.8, "HSE06": 44.7}, "principal_values_MHz": {"r²SCAN": [44.5, 44.7, 57.7], "LAK": [39.1, 39.3, 52.9], "HSE06": [40.1, 40.5, 53.5]}}, {"nucleus": "¹¹⁵In of atom 3", "neighbours": "O at 2.01, 2.07, 2.12, 2.18 and 2.44 Å; nearest metal Zn at 3.00 Å", "from_the_defect_Å": 4.78, "in_the_perfect_film": "O at 2.00, 2.08, 2.12, 2.20 and 2.38 Å; nearest metal Zn at 2.99 Å", "moved_from_there_Å": 0.06, "spin_in_s,_p_and_d": {"r²SCAN": "0.001 0.000 0.000", "LAK": "0.001 0.000 0.000", "HSE06": "0.001 0.000 0.000"}, "isotropic_coupling_MHz": {"r²SCAN": 38.3, "LAK": 29.5, "HSE06": 34.8}, "principal_values_MHz": {"r²SCAN": [37.7, 38.1, 39.2], "LAK": [28.8, 29.4, 30.1], "HSE06": [34.2, 34.5, 35.8]}}], "ESR_pattern's_standard_deviation_mT": {"whole": {"r²SCAN": 379.7, "LAK": 374.0, "HSE06": 397.2}, "without_the_nucleus_that_adds_most": {"r²SCAN": 99.1, "LAK": 91.1, "HSE06": 104.8}}, "run_times": ["r²SCAN single point with spin, and hyperfine couplings, in VASP (167 atoms): 1,887 s on 16 vCPUs (AMD EPYC).", "LAK single point with spin, and hyperfine couplings, in VASP (167 atoms): 3,873 s on 16 vCPUs (AMD EPYC).", "HSE06 single point with spin, and hyperfine couplings, in VASP (167 atoms): 4,237 s on 32 vCPUs (AMD EPYC)."]}